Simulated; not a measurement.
{"formula": "YHfRu2", "space_group": "P4/mmm", "property": "orbital make-up of the electronic states", "method": {"name": "r²SCAN, with Löwdin's projections of the states", "program": "our DFT code", "known_error": "In our tests on 61 crystals, our DFT code and VASP agreed within 0.05 eV on a centre and 1 point on a share nine times in ten, but another choice of orbitals often changes a share by 10 to 60% of itself, and typically moves a centre by 0.1 eV, or by 0.3 for an early metal's d and 0.7 for a metal's p."}, "notes": ["Our DFT code projects the states on free atoms' orbitals, made orthogonal by Löwdin's method, and our own script averages over energy, so counts and shares are approximate.", "A shell's centre is the mean energy of the middle 80% of its filled states, over all its element's atoms, and its marks are the means around their 10% and 90% points. Its count includes its share of the bonds, so a formally empty shell has one too.", "Energies are from the Fermi level, and states are counted down to −12 eV, or −17 for Y 4d and Hf 5d. A shell may have gaps between its marks, so its centre is a mean and needn't be a level. Weight in a distant band can pull a mark far out, and the centre too.", "Densities of states are of both spins, and are converged to about 5%, except beside narrow peaks and in dips. Those at the Fermi level are averaged over about 0.1 eV, so beside a steep edge they take in its tail.", "The rest of the states lies in shells that aren't named, such as most elements' outer s, or in no orbital, as between the atoms. Most metals' empty p shells aren't projected on, so their neighbours' counts and shares take in part of that weight.", "The d shell of Y is wide enough to take in part of the neighbours' states, so its weight in the filled states and at the Fermi level can be too high.", "These states are calculated without spin–orbit coupling, which would split Hf 5d."], "caution": "The crystal's structure or ground state is in some doubt; see the notes after the results.", "structure": {"cell": {"a": 3.288, "c": 6.701}, "sites": [["Y", "1a", 0, 0, 0], ["Hf", "1b", 0, 0, 0.5], ["Ru", "2h", 0.5, 0.5, 0.2706]], "relaxed_in": "r²SCAN", "starting_structure": "a calculated one from the Alexandria database"}, "values": {"filled_shells": {"Y 4d": {"electrons_per_atom": 2.1, "centre_eV": -1.95, "lower_mark_eV": -3.5, "upper_mark_eV": -0.5}, "Hf 5d": {"electrons_per_atom": 2.8, "centre_eV": -2.41, "lower_mark_eV": -3.8, "upper_mark_eV": -0.7}, "Ru 4d": {"electrons_per_atom": 7.4, "centre_eV": -1.9, "lower_mark_eV": -3.4, "upper_mark_eV": -0.7}}, "states_at_the_fermi_level_per_eV_per_atom": 0.38, "mean_states_per_eV_per_atom_in_ranges_from_the_fermi_level": {"−1.5 to 0 eV": 1.32, "−0.3 to 0 eV": 0.48, "0 to 0.3 eV": 0.32, "0 to 1.5 eV": 0.34}, "shares_at_the_fermi_level_percent": {"Ru 4d": 39, "Y 4d": 18, "Hf 5d": 18, "the rest": 25}, "states_at_the_fermi_level_per_eV_per_atom_of_its_element": {"Y 4d": 0.28, "Hf 5d": 0.27, "Ru 4d": 0.3}}, "ground_state": {"method": "r²SCAN", "program": "our DFT code", "energy_above_hull_meV_per_atom": 6, "magnetic_order": "none"}, "notes_on_the_results": {"notes": ["Within 1.5 eV of the Fermi level the density of states, per eV and atom and averaged over about 0.1 eV, is highest (2.05) at −1.10 eV. Within 1.5 eV of the Fermi level it is lowest (0.18) at +0.70 eV.", "The remaining notes are on the crystal's structure and ground state.", "Learned potentials relaxed some other structures of this formula and put them higher, and DFT didn't calculate them, so one may still be lower."]}, "run_times": {"this_property": ["Our DFT code, r²SCAN single point with density of states (4 atoms, 726 k-points, 4,000-point k-mesh for the density of states): 25 s on 4 vCPUs (AMD EPYC)."]}}